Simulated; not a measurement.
{"formula": "C32H20Cu2Mo4N4O17", "space_group": "P-1", "property": "surface energy and band edges", "of": {"face": "(1 0 1)", "terminations": ["O2H2, with 2 C at 0.20 Å beneath it as cut", "O, with O2H2 at 0.83 Å beneath it as cut"]}, "method": {"name": "r²SCAN+rVV10 on a slab", "program": "dft"}, "notes": ["The cut breaks 1.5 Cu–O (2.19 Å) and 0.7 Mo–O (1.89 Å) bonds per nm², for the two new faces together.", "The slab's two sides differ, so its energy and stress are their means, and any pair of numbers is in the order of the terminations.", "The slab is bare and stoichiometric. A learned potential (PET-OMat) chose its cut.", "The remaining notes are on the crystal's structure and ground state.", "r²SCAN binds monovalent Cu in oxides too weakly against divalent Cu and the metal, by about 0.1 eV for each Cu atom in our test against measurement. So it makes Cu₂O unstable against CuO and Cu, though the real one is stable.", "Without a U, the gap in r²SCAN+rVV10 of a compound with moments on an open d shell can be several times too narrow.", "r²SCAN+rVV10 can choose the wrong magnetic order, or give one to a crystal that really has none."], "caution": "Some of these results are doubtful; see the notes after them.", "values": {"mean_surface_energy_J_per_m2": null, "ionisation_energy_eV": null, "electron_affinity_eV": null}, "structure": {"cell": {"a": 7.386, "b": 10.142, "c": 11.393, "alpha": 78.69, "beta": 87.56, "gamma": 84.25}, "sites": [["N", "2i", 0.1284, 0.4811, 0.6678], ["N", "2i", 0.1703, 0.2618, 0.5741], ["H", "2i", 0.0533, 0.5735, 0.8096], ["H", "2i", 0.1556, 0.7953, 0.7112], ["H", "2i", 0.1508, 0.0589, 0.595], ["H", "2i", 0.2031, 0.4202, 0.0763], ["H", "2i", 0.2878, 0.8221, 0.5013], ["H", "2i", 0.3091, 0.0429, 0.3956], ["H", "2i", 0.4016, 0.709, 0.3295], ["H", "2i", 0.4181, 0.2474, 0.2702], ["H", "2i", 0.4591, 0.5, 0.2494], ["H", "2i", 0.4417, 0.2625, 0.0113], ["Cu", "2i", 0.0631, 0.294, 0.7335], ["Mo", "2i", 0.1333, 0.9958, 0.1384], ["Mo", "2i", 0.4355, 0.0533, 0.8599], ["C", "2i", 0.1129, 0.5878, 0.72], ["C", "2i", 0.17, 0.7128, 0.6629], ["C", "2i", 0.2, 0.146, 0.5359], ["C", "2i", 0.2048, 0.4932, 0.5565], ["C", "2i", 0.2283, 0.686, 0.0881], ["C", "2i", 0.2307, 0.3742, 0.507], ["C", "2i", 0.2428, 0.7268, 0.5483], ["C", "2i", 0.2648, 0.6146, 0.492], ["C", "2i", 0.2892, 0.1379, 0.4263], ["C", "2i", 0.3219, 0.3758, 0.3956], ["C", "2i", 0.3325, 0.4558, 0.0426], ["C", "2i", 0.3492, 0.2524, 0.3555], ["C", "2i", 0.3539, 0.6152, 0.3782], ["C", "2i", 0.3636, 0.5904, 0.037], ["C", "2i", 0.3844, 0.4997, 0.3333], ["C", "2i", 0.4679, 0.3663, 0.0065], ["O", "1a", 0, 0, 0], ["O", "2i", -0.0109, 0.1169, 0.7583], ["O", "2i", 0.0729, 0.1512, 0.1697], ["O", "2i", 0.0819, 0.6417, 0.136], ["O", "2i", 0.2747, 0.8024, 0.0844], ["O", "2i", 0.3315, 0.2137, 0.8045], ["O", "2i", 0.317, 0.939, 0.8132], ["O", "2i", 0.3533, 0.9497, 0.2372], ["O", "2i", 0.3547, 0.0506, 0.0257]], "relaxed_in": "r²SCAN+rVV10", "starting_structure": "a measured one from the Crystallography Open Database", "slab": {"atoms": 237, "thickness_A": 18.6, "surface_cell": {"a": 10.14, "b": 13.31, "gamma": 83.6}}}, "ground_state": {"method": "r²SCAN+rVV10", "program": "dft", "energy_above_hull_meV_per_atom": 191, "magnetic_order": "ferromagnetic", "kind_of_order_is_decided_in_this_method": false}, "notes_on_the_results": {"notes": ["As cut, the slab has an electric field inside, from a polar cut or from charge that passes between its sides, and it wasn't relaxed. Another termination of this face needn't have one. Such a field tilts a slab's levels, and makes its energy depend on its thickness. So its figures are unreliable, and none is given as a value.", "The remaining notes are on the crystal's structure and ground state.", "The magnetic order is undecided, since the lowest states are too close to rank with confidence.", "The gap depends on the order: in r²SCAN+rVV10 and on the same k-points, another state, with opposed spins and no net moment, has a gap that is 0.07 eV wider."], "on_the_method": {"known_error": "None applies, since it gives no value."}}, "run_times": {"this_property": ["The learned potential PET-OMat, first guess at the structure, which DFT may not use (79 atoms): 58 s on 4 vCPUs (AMD EPYC).", "The learned potential PET-OMat, screening and relaxations of candidate slabs, 6 runs: from 9 s (at most 96 atoms) to 15 min (at most 200 atoms, 9 faces) on 16 vCPUs (Intel Xeon), summing to 29 min.", "r²SCAN+rVV10 single point, 13 runs (spin-polarised): from 20 s (79 atoms, 20 k-points) to 14 min (237 atoms, 12 k-points, cell with vacuum) on 16 vCPUs, summing to 92 min.", "r²SCAN+rVV10 single point, 3 runs (237 atoms, spin-polarised, cell with vacuum): from 35 min (32 k-points) to 1.7 h (25 k-points) on 32 vCPUs (Intel Xeon), summing to 2.9 h.", "r²SCAN+rVV10 relaxation in a fixed cell, 2 runs (6 k-points, spin-polarised, cell with vacuum): 16 min (158 atoms, 14 steps) and 38 min (237 atoms, 20 steps) on 16 vCPUs (Intel Xeon).", "r²SCAN+rVV10 single point with band energies, 2 runs (12 k-points, spin-polarised): 18 s (79 atoms, bands at 1 k-point) and 49 min (237 atoms, bands at 17 k-points, cell with vacuum) on 16 vCPUs.", "HSE06 single point with band energies (79 atoms, 12 k-points, bands at 4 k-points, spin-polarised): 2.3 min on 32 vCPUs (Intel Xeon).", "Together these used 154 vCPU-hours.", "These runs were for 4 cuts of its faces together."]}}